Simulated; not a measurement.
{"formula": "AgGa2VO6", "space_group": "C2/c", "property": "band gap", "method": {"name": "HSE06, without phonons or spin–orbit coupling, but for the values that name the coupling", "program": "dft", "known_error": "In our tests on 25 oxides of early transition metals to which it gave 2 to 4 eV, HSE06 missed the measured gap, mostly an edge of absorption, by 0.4 eV on average, and was usually too wide."}, "notes": ["Coordinates of k are in the reciprocal axes of the conventional cell."], "structure": {"cell": {"a": 9.098, "b": 11.604, "c": 5.707, "beta": 115.38}, "sites": [["Ag", "4e", 0, 0.0909, 0.25], ["Ga", "8f", 0.1312, 0.4245, 0.1664], ["V", "4e", 0, 0.8058, 0.25], ["O", "8f", 0.0954, 0.2755, 0.018], ["O", "8f", 0.1213, 0.4427, 0.4814], ["O", "8f", 0.1342, 0.1032, 0.6952]], "relaxed_in": "r²SCAN", "starting_structure": "a calculated one from the Alexandria database"}, "values": {"band_gap_eV": 3.74, "gap_type": "direct", "valence_top_at": "zone-boundary point k = (0, 1, 0)", "conduction_bottom_at": "zone-boundary point k = (0, 1, 0)", "least_direct_gap_eV": 3.74, "band_gap_with_spin_orbit_eV": 3.71}, "ground_state": {"method": "r²SCAN", "program": "dft", "energy_above_hull_meV_per_atom": 74, "band_gap_eV": 2.48, "magnetic_order": "none"}, "notes_on_the_results": {"notes": ["The gap with spin–orbit coupling is HSE06's, less the 0.03 eV that the coupling takes from the gap in r²SCAN on this structure."]}, "run_times": {"this_property": ["HSE06 single point with band energies (20 atoms, 36 k-points, bands at 6 k-points): 41 s on 16 vCPUs (AMD EPYC).", "r²SCAN+SOC single point with band energies (20 atoms, 36 k-points, with a search for the band edges over many further k-points): 15 s on 16 vCPUs (AMD EPYC).", "Together these used 15 vCPU-minutes.", "Of these, the runs added for a study of the band edges with spin–orbit coupling (methods run: r²SCAN+SOC) used 4.0 vCPU-minutes.", "A calculation may also rest on runs that weren't added for it."]}}